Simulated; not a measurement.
{"formula": "Nb3Al", "space_group": "Pm-3n", "property": "relaxed structure and ground state", "method": {"name": "r²SCAN0", "program": "dft", "in_general": "The crystal is relaxed with density functional theory in a plane-wave PAW code, using r²SCAN0, a hybrid of r²SCAN with a quarter of exact exchange, with spin. DFT starts from a learned potential's guess (PET-MAD or PET-OMat) where that lies near the starting structure, and from the starting structure too where the guess goes far. A few collinear magnetic orders are tried wherever a moment survives, and the relaxation keeps the starting symmetry unless such an order lowers it. All this is at 0 K, for perfectly ordered crystals, without zero-point energy, spin–orbit coupling, a Hubbard U or long-range dispersion forces. Here r²SCAN relaxes each crystal first and searches its magnetic orders. r²SCAN0 then relaxes it again on a coarser k-mesh, and its energy is corrected to the usual mesh by the change that r²SCAN shows between the two. In HSE06, where we tested it, that leaves an error of about 2 meV per atom in an insulator, and up to 20 in a metal. Where both functionals give a crystal no moments and a gap of over 0.15 eV, and r²SCAN shows that the coarser mesh displaces its structure, that is corrected in the same way."}, "notes": ["r²SCAN0 began from r²SCAN's result, and ran on a coarser k-mesh. Its energy is corrected to the usual mesh by the change that r²SCAN shows between the two, which in a metal leaves it uncertain by 5 to 20 meV per atom."], "caution": "Some of these results are doubtful; see the notes after them.", "structure": {"cell": {"a": 5.183}, "sites": [["Nb", "6c", 0.25, 0, 0.5], ["Al", "2a", 0, 0, 0]], "relaxed_in": "r²SCAN0", "starting_structure": "a calculated one from the Materials Project", "before_relaxation": {"space_group": "Pm-3n", "cell": {"a": 5.207}, "sites": [["Nb", "6c", 0.25, 0, 0.5], ["Al", "2a", 0, 0, 0]]}}, "values": {"volume_Å3_per_atom": 17.41, "density_g_per_cm3": 7.29, "formation_energy_eV_per_atom": -0.286, "band_gap_eV": 0.0, "magnetic_order": "ferromagnetic", "net_spin_moment_μB_per_formula_unit": 2.12, "largest_atomic_spin_moment_μB": 0.37}, "notes_on_the_results": {"notes": ["Relaxed Nb₃Al: space group Pm-3n, 8 atoms in the primitive cell, 17.41 Å³ per atom, 7.29 g/cm³", "Neighbours: Nb has 10 Nb (2 at 2.59 and 8 at 3.17 Å) and 4 Al at 2.90 Å. Al has 12 Nb at 2.90 Å [icosahedron].", "Formation energy: −0.286 eV per atom, from bcc Nb (space group Im-3m) and fcc Al (space group Fm-3m).", "Magnetism: ferromagnetic, with a net moment of 2.12 μB per formula unit (μ₀M = 0.356 T). The moments within atomic spheres, whose radii are about 0.4 of each atom's shortest bond and so grow with it, are Nb 0.37, Al 0.03 μB. r²SCAN gives smaller moments or none. These came from a start with parallel high spins in r²SCAN0, which ended 6 meV per atom below its run from r²SCAN's state, before any atom moved. Opposed spins of that size weren't tried, so they may lie lower.", "The d or f electrons can settle in several states. Started with a U on them, they end 5 meV per atom lower than from the usual start, before r²SCAN0 moves any atom, and that state is given. The U itself isn't in the result. In a metal so small a difference may come from the coarse k-mesh, so the other state may be the lower. In a magnetic alloy or element, r²SCAN0 has several states of the d orbitals, and one of lower symmetry may lie below this one. In our tests in HSE06 one did in four of eight such metals, by 0.04 to 0.21 eV per atom.", "r²SCAN had relaxed the crystal to 17.42 Å³ per atom.", "Band gap (r²SCAN0): none, so it is a metal."], "on_the_method": {"caveats": ["The U itself isn't in the result. In a metal so small a difference may come from the coarse k-mesh, so the other state may be the lower. In a magnetic alloy or element, r²SCAN0 has several states of the d orbitals, and one of lower symmetry may lie below this one. In our tests in HSE06 one did in four of eight such metals, by 0.04 to 0.21 eV per atom."]}}, "run_times": {"this_calculation": ["r²SCAN single point, 17 runs: from 5 s (8 atoms, 256 k-points, spin-polarised, light settings) to 33 s (8 atoms, 686 k-points, spin-polarised) on 4 vCPUs, summing to 3.8 min.", "r²SCAN relaxation, 2 runs (8 atoms, 7×7×7 k-mesh, spin-polarised, 4 steps): 13 to 19 s each on 4 vCPUs (Intel Xeon).", "r²SCAN0 single point, 3 runs (8 atoms, 5×5×5 k-mesh): from 22 s to 3.0 min (spin-polarised) on 16 vCPUs, summing to 6.3 min.", "r²SCAN0 relaxation, 2 runs (8 atoms, 5×5×5 k-mesh): 89 s (5 steps) and 2.8 min (spin-polarised, 4 steps) on 16 vCPUs (Intel Xeon).", "Together these used 3.1 vCPU-hours."]}}